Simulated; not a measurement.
{"formula": "K3Sm2AcSe6", "space_group": "C2/m", "property": "refractive index and optical absorption", "method": {"name": "r²SCAN+rVV10 by independent particles, moved to HSE06's gap, without excitons, local fields, phonons or spin–orbit coupling", "program": "our DFT code", "known_error": "We have no test with 4f electrons held in the core, and in our tests on 54 other crystals with direct gaps over 1.2 eV, it missed the refractive index measured below the gap by 3% on average."}, "notes": ["The 4f electrons of Sm are held in the core, so every transition from or to them is missing, and the real crystal can absorb light below these onsets.", "The onsets share the error of HSE06's gap. In our tests on six semiconductors with 4f electrons in the core, HSE06's gap was narrower than the measured one, mostly an edge of absorption, by 0.35 eV on average and by up to 0.6.", "Coordinates of k are in the reciprocal axes of the conventional cell.", "The remaining notes are on the crystal's structure and ground state.", "Sm is calculated as trivalent, with its 4f electrons held in the core, so their moment and levels are left out. Its PAW file is pslibrary's, regenerated with an added f projector that was set by agreement with VASP.", "Sm's empty 4f level may really lie below the conduction band, and narrow the gap.", "The gap in r²SCAN+rVV10 is usually too narrow, unless a real 4f level lies inside it.", "With spin–orbit coupling a gap in r²SCAN+rVV10 is usually too narrow, so it needn't be nearer the real one than the gap without.", "The ground state's values with spin–orbit coupling are our DFT code's without it, plus the changes that VASP finds in r²SCAN, since our DFT code can't add it with our PAW files that hold 4f electrons in the core."], "caution": "Some of these results are doubtful; see the notes after them.", "values": {"refractive_index_at_long_wavelengths": 2.25, "electronic_permittivity": 5.06, "refractive_index_at_589_nm": 2.39, "refractive_index_at_589_nm_by_polarisation": {"perpendicular to the ab plane": 2.28, "along b": 2.44, "along a": 2.44}, "birefringence_at_long_wavelengths": 0.121, "birefringence_at_589_nm": 0.162, "abbe_number": 11, "onset_of_direct_absorption_at_1_per_μm_eV": 3.33, "onset_above_band_gap_eV": 0.46, "onset_of_direct_absorption_at_10_per_μm_eV": 3.51, "direct_absorption_at_589_nm_per_μm": 0, "efficiency_of_an_ideal_solar_cell_0.5_μm_thick_by_direct_absorption_percent": 1.8}, "structure": {"cell": {"a": 7.544, "b": 13.07, "c": 7.977, "beta": 108.43}, "sites": [["K", "2a", 0, 0, 0], ["K", "4g", 0, 0.3356, 0], ["Sm", "4h", 0, 0.1669, 0.5], ["Ac", "2d", 0, 0.5, 0.5], ["Se", "4i", 0.2238, 0, 0.7148], ["Se", "8j", 0.2457, 0.3261, 0.7149]], "relaxed_in": "r²SCAN+rVV10", "starting_structure": "a calculated one from the Alexandria database"}, "ground_state": {"method": "r²SCAN+rVV10", "program": "our DFT code", "energy_above_hull_meV_per_atom": 9, "magnetic_order_without_4f_moments": "none"}, "notes_on_the_results": {"notes": ["Every transition is moved up by 0.50 eV, which makes the least direct gap 3.21 eV, as in HSE06. The band gap in HSE06 is 2.87 eV, and without phonons nothing is absorbed between the two.", "The transition across r²SCAN+rVV10's least direct gap, at a point near k = (0.03, 0.92, −0.04), is weak: its Kane energy 2|p|²/m is 0.01 eV, as a mean over polarisations. The first transition at that point whose mean Kane energy is 1 eV or more lies 0.18 eV higher.", "Some polarisation reaches 1 per μm at 3.32 eV, and at 3.44 eV all of them do, a spread of 0.12 eV. The first polarisation lies at 4° from a and the last nearly perpendicular to the ab plane, 82° apart.", "Up to 10 eV, the mean ε₂, smoothed by 0.1 eV, has peaks of 7.1 at 4.1 eV and 8.6 at 6.5 eV.", "Sunlight (AM1.5G) offers 2.6 mA/cm² above the band gap of 2.87 eV, of which a film 500 nm thick on a mirror, with no reflection at its front, absorbs 0.8 by direct transitions. With only the radiative loss of a perfect absorber with that gap, a film's efficiency would be 1.8%. With so indirect a gap a real film also absorbs with a phonon's help, as silicon does, and could be far more efficient.", "Spin–orbit coupling, which is left out, narrows the least direct gap by an estimated 0.06 eV, and may move the onsets by as much.", "The remaining notes are on the crystal's structure and ground state.", "The ground state's band edges weren't searched for again with spin–orbit coupling, so its gap with that may be too wide."]}, "run_times": {"this_property": ["Our DFT code, HSE06 single point with band energies (12 atoms, 3×3×3 k-mesh, bands at 7 k-points): 5.0 min on 32 vCPUs (Intel Xeon).", "Our DFT code, r²SCAN+rVV10 single point with independent-particle optics, 2 runs (12 atoms, 45 k-points): 67 s (1 k-point for the optics, 50 empty bands) and 20 min (88 empty bands, k·p interpolation between the k-points) on 4 vCPUs (Intel Xeon).", "Together these used 4.1 vCPU-hours."]}}